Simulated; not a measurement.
{"formula": "Mg3Pt12Ge", "space_group": "P4/mmm", "property": "electric field gradients and quadrupole couplings", "method": {"name": "r²SCAN", "program": "dft", "known_error": "These runs use's own PAW data, which differ from the ground state's."}, "notes": ["The gradients are for atoms at rest. Vzz is the tensor's principal value of largest size. A coupling is the size of eQVzz/h, for the isotope's tabulated quadrupole moment Q (Stone, IAEA, INDC(NDS)-0833, 2021). A site's number counts its element's sites in the structure's order.", "Spin–orbit coupling is left out, which can move the gradients at and beside Pt. In our tests it moved some heavy elements' by next to nothing, and Bi's in Bi₂Se₃ by over half."], "caution": "Some of these results are doubtful; see the notes after them.", "structure": {"cell": {"a": 3.92, "c": 15.767}, "sites": [["Mg", "1a", 0, 0, 0], ["Mg", "2g", 0, 0, 0.2491], ["Pt", "1c", 0.5, 0.5, 0], ["Pt", "1d", 0.5, 0.5, 0.5], ["Pt", "2h", 0.5, 0.5, 0.2503], ["Pt", "4i", 0, 0.5, 0.1249], ["Pt", "4i", 0, 0.5, 0.3749], ["Ge", "1b", 0, 0, 0.5]], "relaxed_in": "r²SCAN", "starting_structure": "a calculated one from the Alexandria database"}, "values": {"sites": {"Mg1": {"Vzz_1e21_V_per_m2": 0.04}, "Mg2": {"Vzz_1e21_V_per_m2": 0.05, "asymmetry": 0.0, "isotope": "25Mg", "quadrupole_coupling_size_MHz": 0.23, "highest_NQR_line_MHz": 0.069}, "Pt1": {"Vzz_1e21_V_per_m2": -7.18, "asymmetry": 0.0, "Vzz_axis": "along c"}, "Pt2": {"Vzz_1e21_V_per_m2": -17.6, "asymmetry": 0.0, "Vzz_axis": "along c"}, "Pt3": {"Vzz_1e21_V_per_m2": -7.09, "asymmetry": 0.0, "Vzz_axis": "along c"}, "Pt4": {"Vzz_1e21_V_per_m2": -6.61, "asymmetry": 0.35, "Vzz_axis": "at right angles to c"}, "Pt5": {"Vzz_1e21_V_per_m2": -12.2, "asymmetry": 0.13, "Vzz_axis": "at right angles to c"}, "Ge": {"Vzz_1e21_V_per_m2": 0.53, "asymmetry": 0.0, "isotope": "73Ge", "quadrupole_coupling_size_MHz": 2.52, "highest_NQR_line_MHz": 0.42}}}, "ground_state": {"method": "r²SCAN", "program": "dft", "energy_above_hull_meV_per_atom": 21, "magnetic_order": "none"}, "notes_on_the_results": {"notes": ["By Löwdin's projections in the DFT code, Pt1's d orbitals hold 9.08 electrons, and dxy + dx²−y² − (dxz + dyz)/2 − dz² is +0.15, with z along the axis of Vzz; Pt2's d orbitals hold 9.00 electrons, and dxy + dx²−y² − (dxz + dyz)/2 − dz² is +0.02, with z along the axis of Vzz; Pt5's d orbitals hold 9.03 electrons, and dxy + dx²−y² − (dxz + dyz)/2 − dz² is +0.09, with z along the axis of Vzz. These counts move charge from anions to cations, so they compare only between sites with like neighbours, and to about 0.03 electron. A positive imbalance makes Vzz more positive, but uneven p orbitals, which aren't counted, often outweigh it.", "The gradient at Pt1, Pt2, Pt3, Pt4 and Pt5 is what is left of large parts that cancel.", "At Mg1, Mg2 and Ge, a coarser mesh of k-points may change the gradient by up to a quarter, or by 0.04 × 10²¹ V/m² where it is small.", "We haven't compared a gradient at Pt1, Pt2, Pt3, Pt4 and Pt5 with measurement, so the known error doesn't cover it.", "At Mg1 the asymmetry comes out as 0.00, and 25Mg's coupling and highest NQR line as 0.177 and 0.053 MHz. Only Vzz is given as a value, and it shows only that the gradient is near zero, since in a metal so small a one may be mostly the k-mesh's noise."]}, "run_times": {"this_property": ["r²SCAN single point with electric field gradients (16 atoms, 768 k-points): 73 s on 4 vCPUs (Intel Xeon).", "r²SCAN single point with electric field gradients on a coarser k-mesh as a check (16 atoms, 392 k-points): 88 s on 4 vCPUs (Intel Xeon).", "r²SCAN single point (16 atoms, 864 k-points): 17 s on 16 vCPUs (AMD EPYC).", "Together these used 15 vCPU-minutes."]}}